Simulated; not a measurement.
{"film": "Ir", "face": "Ir(100)", "precursor": "Ir(CH2CHCH2)(CO)3", "co_reactants": ["H2"], "about": "A calculated cycle of thermal atomic layer deposition (ALD), in growth on one face of the film itself, so it says nothing of nucleation on another material. Its values are calculated, and use a measurement only where they say so. The precursor and the process may never have been tried, and volatility wasn't calculated. * marks an adsorbed species, (g) a gas and (s) a solid. Formulas show which atoms are joined, and no multiple bonds.", "caveat": "In rev-vdW-DF2's tests of this slab with Cl, CO and an adatom, a finer k-mesh than the energies' moved an energy of adsorption by up to 0.009 eV (0.5%), a wider cell (where the site was the same) by 0.02 eV (0.9%), and more held layers by 0.06 eV (3.3%), where the percentages are of those energies' mean size. This face is as it was cut. A real clean Ir(100) takes on a denser, nearly hexagonal top layer, which many adsorbates undo, and which wasn't calculated.", "series": ["Thermal ALD on Ir(100) with H2, in which the metal's precursor changes", "Thermal ALD on Ir(100) from Ir(CH2CHCH2)(CO)3, in which the co-reactant changes", "Thermal ALD from Ir(CH2CHCH2)(CO)3 and H2, in which the film or its face changes"], "conditions": "Ir(CH2CHCH2)(CO)3 at 10 Pa for 2 s, then H2 at 100 Pa for 10 s, each followed by 5 s in vacuum.", "method": {"slab": "The slab was cut from the crystal at rev-vdW-DF2's lattice (a = 3.859 Å), and is 7.7 Å thick, with its lowest 60% of atoms held. In rev-vdW-DF2 its surface energy is 22% above that of the lowest face that was tried, (111).", "dft": "Plane-wave PAW DFT in our DFT code. Each adsorbed fragment and each step was calculated alone on a slab about 11 to 14 Å wide. Learned potentials proposed poses and paths, and rev-vdW-DF2 gave the structures and the adsorbates' harmonic vibrations. r²SCAN+rVV10, optB88-vdW and RPBE are single points on those. optB88-vdW is close kin to rev-vdW-DF2, so their agreement shows little. RPBE has no dispersion, and can leave a molecule unbound on those structures, which acts as a false barrier to its landing, so its kinetics means little for bulky precursors.", "network": "The steps were listed by rule: the loss of each ligand, the scissions of small fragments, chosen transfers of H and of ligands, and the ways to volatile products. A step outside that list may be faster. A metal complex or silane that any of our cycles doses is taken only in the pose in which it lands, even where a step makes it on the face. Some have a form that is lower by 0.2 to about 2 eV, so such a step can be far too slow. A larger ligand breaks down only by the one or two routes that a rough search with the learned potential PET-MAD found easiest, and takes H in one order. That choice matters: for one Ru precursor, adding other cycles' carbon fragments cut the growth 7 to 600 times, and the precursor's own deposition thousands of times.", "rates": "Harmonic transition-state theory, on the adsorbates' own modes less a saddle's lowest, with those under 50 cm⁻¹ raised to that, and ideal gases with their full entropy. There's no tunnelling, and equivalent paths count once. Diffusion and a molecule's landing in its adsorbed state are assumed to have no barrier. An atom joins or leaves a solid, with no barrier, as a bare adatom. On a flat face a lone one usually lies well above the solid, so the last ligand may leave more easily at a real step or island. A metal atom can also do so with one of the face's O, as at a kink, and in a further run with one halogen. Either can give etching, which may or may not be real. Where DFT's layers of a compound film's own elements, or of Al or Zn, gather into islands, atoms also pass straight between those and the solids, which can speed etching as well as growth, though a step's values are a lone adatom's. Other atoms first have to leave theirs.", "simulation": "Our own mean-field rate equations, with 15 sites a nm² and nothing fitted to measurements, ran from the clean face for up to 100 cycles. Residues can go on building up for thousands, so even a growth that isn't marked as still changing may later fall, or stop. By-products never return, one with a metal, Si or B but no C or H leaves no faster than its vapour pressure in that functional allows (where it isn't also a reactant, and the calculated solids and 100 Pa of O2 can make it up; RPBE's is often many powers of ten above the others', and can give false etching), and the face keeps its structure. In a cycle, residues stay on top and block the face, and a solid that their chemical potentials favour is only noted. The precursor was also run by itself, on the steps that all its cycles on this face share, and once more with its metal's carbides, nitrides, oxides and phosphides free to grow and one atomic layer of the film within reach. Any carbon of its own can also become graphite, with no barrier, in a third such run, and in no other. In those three its own O, and its N except on a nitride, are crowded as its other fragments are. No other solid has a surface of its own, so the model can miss the growth of an oxide that ends a real window. The cycles ended sooner only where they repeated exactly, or were very slow to integrate. Any others are marked as still changing if their deposit varied by over 5% plus 0.005 atoms a nm² in the last 30, unless they swing. A swing's mean can depend on the time steps. Bare foreign adatoms that are under 1e-20 a site name no solid, unless the face also holds islands of them, or bare carbon chains.", "crowding": "A fragment's binding weakens as in DFT's layers of it, or of one with the same two or more atoms other than H, and steeply beyond the densest, which a small cell can make too sharp for a large ligand. Any other, and NH3, is raised by the layer's spreading pressure times its van der Waals footprint, and if it's volatile by at most its binding. Any attraction in DFT's layers is left out, unless single atoms gather into islands. A gas with a calculated vapour pressure counts as volatile above 1e-4 Pa, a sharp switch that can itself start or stop the growth. Only this cycle's own layers lend their curves, so another cycle on this face may crowd the same fragment differently. A molecule that may lie on top of the layer takes almost no room, so one that evaporates slowly can pile up past a layer. A metal complex's saddle is raised as its reactants are, and any other by the mean of its two sides. There are no hydrogen bonds between unlike species, so NH3 and H2O are hindered too much. In 5678 of our rev-vdW-DF2 calculations of a fragment or a saddle in a layer of another, made after this rule was chosen, the mean rise was 0.52 eV, and 0.80 eV by this rule, whose mean error was 0.50 eV (77% of the rises' mean size). 40% of those layers were of O, CO, Cl or F, and 75% on pure metals. A full layer can jam, since a step's products need their whole size in it, which can give a false lack of growth. Growth can be very sensitive to those sizes: making one residue 7% smaller cut one cycle's a hundredfold, and giving fragments that differ only in H their own sizes, in place of one, moved some onsets by over 200 K, in several functionals alike. The model also assumes that H crowds only H, that bare metal atoms crowd only each other, that a co-reactant's own O, N, halogen, Si, B, Al or Zn species crowd only each other (but for O beside a halide or oxide precursor), and that all the rest crowd each other. In DFT's layers those groups do crowd each other. The assumption stands in for a real layer's defects and for reactions on top of it, so the groups' amounts can add up to more than a real face holds. One further run has a single group. Where a layer was calculated in two cells, and its lone fragment binds more strongly in the wider one than in the narrower, that gain is left out, as is any smaller repulsion."}, "checks_against_measurements": ["This model missed our pass mark against published processes (70% of each outcome right, and temperatures within 50 K, better than guessing their median and 75% in order). So did an earlier version, whose cases guided its changes. It ran at its own doses, on flat faces, and is fitted to no case, but wasn't built blind to any. Growth counted, self-limited or not, at any temperature that the paper tried, unless one foreign solid stayed favoured. The figures are rev-vdW-DF2's. Its new cases are too few for a pass. Of 6 processes that grew the metal, it grew it in 3, but all of those are just old cases with one more dose. In 6 that grew an oxide or a nitride, it grew no metal, but nothing else either. For 7 precursors, its temperatures of decomposition were a mean 219 K from the published ones (42% of the absolute temperature; +162 K with its sign), or 120 K (23%; +40 K) if their carbon can become graphite, against 85 K for guessing their median. Many of the published ones are only upper bounds, and one is disputed. On the old cases, which are no test of the changes, it grew the metal in 19 of the 24 that did (RPBE in 4, and rev-vdW-DF2 in 2 if every adsorbate crowds every other), and wrongly in 3 of the 11 that didn't. It was off by 78 K (16%; +58 K) in 18 lowest reported temperatures of growth, against 47 K for guessing, and by 267 K (50%; +255 K) in 8 of decomposition, or 126 K (24%; +37 K) with graphite, against 86 K. Temperatures outside 50 to 650 °C count as those ends, and without graphite 9 of the 15 precursors didn't decompose below 650 °C. Most of the processes that grew the metal burn the ligands of Ru, Rh or Ir, and none confirms the model's growth from a chloride, or of a silicide or an aluminide.", "The model also missed our pass mark on published processes for Co, Cu, Ni, Pt, W and four nitrides, with no silicide or aluminide among them. They were listed beforehand, but the model was then changed after runs on closely related cycles, and a few weren't calculated. In rev-vdW-DF2 it grew the metal in 13 of 15 that did (7 if every adsorbate crowds every other, and 4 in RPBE), though two of those were only a Cu precursor's own decomposition. The count stayed at 13 until more of nitrogen's steps were added, which made it 14, but that came after these results had been seen, so the gain is no test. It grew the metal in just 2 of 12 more that had been set aside as poorer tests. It grew a conducting nitride in 2 of 10 that did, and only from 450 °C. Of 28 that gave an oxide, another nitride or nothing, it wrongly grew the conductor in 11 (4 with that crowding), and nothing in 14. With O₂ or O₃ as the only co-reactant, all 12 processes of Co, Cu, Ni and W really gave oxides, but it gave the metal in 7. It was off by a mean 122 K (23% of the absolute temperature; +89 K with its sign) in 11 lowest reported temperatures of growth, most of all on the nitrides, against 79 K for guessing their median. In 11 temperatures of decomposition, many only bounds and none on Cu or Ni, it was off by 264 K (51%; +264 K), or 135 K (26%; +84 K) with graphite, against 66 K. Those figures count as 650 °C the 2 that didn't grow below that, and the 7 that didn't decompose (1 with graphite).", "Against the tabulated enthalpies of 26 whole reactions of 12 precursors (halides, carbonyls and RuO₄), for each molecule of precursor, the mean absolute error was 1.57 eV (47% of the mean size) in rev-vdW-DF2, 1.59 (47%) in r²SCAN+rVV10, 1.94 (57%) in optB88-vdW and 1.76 (52%) in RPBE. Every one was too far uphill in every method, so the methods' spread doesn't show this error. VASP repeated three of them in all but RPBE, and was a further 0.05 to 0.36 eV uphill (2% to 13% of the error). In rev-vdW-DF2, 93 differences between them of over 0.3 eV (5.1 on average) were 15% off, and 95% had the right sign. So rev-vdW-DF2 missed our pass mark (0.5 eV and 15%). For 3 that burn two precursors' ligands, the mean absolute error was 5.53 eV (8.9% of the mean size) in rev-vdW-DF2, 4.46 (7.1%) in r²SCAN+rVV10, 5.67 (9.1%) in optB88-vdW and 4.88 (7.8%) in RPBE. So rev-vdW-DF2 missed our pass mark (the same).", "Against 15 barriers of small molecules on Ru, Rh, Ir and NiAl, derived from measurements (three are those of functionals that match molecular beams, one of them RPBE), the mean absolute error was 0.41 eV (46% of the mean size) in rev-vdW-DF2, 0.50 (55%) in r²SCAN+rVV10, 0.35 (39%) in optB88-vdW and 0.16 (18%) in RPBE. On average rev-vdW-DF2 put the 7 from the gas 0.56 eV (77%) too low, the 5 splittings on the surface 0.29 eV (31%) too low and the 3 recombinations 0.28 eV (22%) too high. In rev-vdW-DF2, 29 differences between them of over 0.2 eV (0.87 on average) were 58% off, and 86% had the right sign. So rev-vdW-DF2 missed our pass mark (0.2 eV and 25%, with differences under 50% off and 85% right in sign). RPBE met it. Trends between faces are barely tested. No measured case had a halogen, a precursor or a large ligand, or was on Mo or a silicide.", "Against 9 binding energies of H, O and small molecules on Ru, Rh and Ir, derived from measurements, the mean absolute error was 0.33 eV (29% of the mean size) in rev-vdW-DF2, 0.49 (43%) in r²SCAN+rVV10, 0.33 (29%) in optB88-vdW and 0.29 (25%) in RPBE. In rev-vdW-DF2, all of them were too strong. RPBE's error is mostly that of NH₃ and two alkanes, which it binds too weakly or not at all. In rev-vdW-DF2, 7 differences between them of over 0.2 eV (0.61 on average) were 25% off, and 100% had the right sign. So rev-vdW-DF2 missed our pass mark (0.2 eV and 25%, with differences under 50% off and 85% right in sign). Trends between faces are barely tested. No measured case had a halogen, a precursor or a large ligand, or was on Mo or a compound."], "this_network": {"fragments": 47, "steps": {"with a saddle": 70, "with an estimated top": 2, "dropped, since a fragment of theirs falls apart by itself": 1, "left out for want of a value": 1}, "layers": 11, "left_out": ["C2H5* → CH3* + CH2*"]}, "how_steps_are_given": "Each functional's list is the reaction energy and the barrier (electronic, in eV), and log10 of the rate constant per second at 200, 300 and 400 °C. All are for the bare face, and count from reactants that lie apart, so crowding changes them. A rate is the constant times each reactant's coverage, and a landing's is for one site at its dose's pressure. The bonds and the prefactor are rev-vdW-DF2's, and the prefactor goes with the electronic barrier at 300 °C. The lists of fastest steps rank only scissions, chosen transfers and desorption, and not additions or most other reverse steps, which may be faster.", "cycle": {"simulation": "rev-vdW-DF2's at 225 °C", "outcome": "self-limited growth", "its last cycle's balance for each Ir atom, to two figures, without traces but with side reactions, which an endless supply of gas can make huge": "Ir(CH2CHCH2)(CO)3(g) + 3.1 H2(g) → Ir(s) + 0.056 C2H4(g) + 0.089 C2H2(g) + 3 CO(g) + 2.7 CH4(g)", "route": "One closed route along that cycle's net flows, for one unit of Ir. Others run beside it, so its net reaction needn't be the balance.", "net": {"reaction": "Ir(CH2CHCH2)(CO)3(g) + 7/2 H2(g) → Ir(s) + 3 CO(g) + 3 CH4(g)", "electronic energy, and free energy at 200, 300 and 400 °C with each gas at 1 bar, in eV": {"rev-vdW-DF2": [-1.45, -2.26, -2.5, -2.72], "r²SCAN+rVV10": [-1.68, -2.49, -2.73, -2.95], "optB88-vdW": [-1.49, -2.3, -2.54, -2.76], "RPBE": [-1.77, -2.58, -2.82, -3.04]}, "agreement": "The functionals agree on the sign at 300 °C, where they differ by up to 0.32 eV, or 12% of its mean size.", "by_other_methods": {"about": "Enthalpy at 298 K, partly from measurement. The gases and the solid's free atoms are in each method, in Gaussians, with rev-vdW-DF2's vibrations. The atoms condense by their elements' measured enthalpies of sublimation (CRC Handbook, 2000), and a compound forms from its elements in rev-vdW-DF2. It has no spin–orbit coupling, whose lowering of a heavy atom would put deposition further downhill. No rate or simulation uses it. Against the tabulated enthalpies of 12 reductions of gaseous halides and oxides by H₂, the mean absolute error was 0.46 eV (20% of the mean size) in ωB97M-V, 0.55 (23%) in ωB97M(2) and 0.35 (15%) in CCSD(T). So ωB97M-V missed our pass mark (0.5 eV and 15%). On the 26 reactions by which the slabs' methods were checked, the mean absolute error was 0.72 eV (21% of the mean size) in ωB97M-V, 0.85 (25%) in ωB97M(2) and 0.32 (9.4%) in CCSD(T). On the 3 that burn ligands, the mean absolute error was 1.68 eV (2.7% of the mean size) in ωB97M-V, 1.68 (2.7%) in ωB97M(2) and 0.32 (2.1%) in CCSD(T) (on the 1 that gave a value). No scored case had Rh or Ir.", "enthalpy_at_25_°C_eV": {"CCSD(T)": -1.79, "ωB97M-V": -2.12, "ωB97M(2)": -1.24}}}, "doses": [{"dose": "Ir(CH2CHCH2)(CO)3", "sum": "Ir(CH2CHCH2)(CO)3(g) → Ir(s) + 3 CO(g) + 7/4 H2(g) + 3/2 CHC*", "steps": [{"step": "Ir(CH2CHCH2)(CO)3(g) → Ir(CH2CHCH2)(CO)3*", "rev-vdW-DF2": [-5.11, 0.0, 3.7, 3.6, 3.6], "r²SCAN+rVV10": [-5.78, 0.0, 3.7, 3.6, 3.6], "optB88-vdW": [-5.0, 0.0, 3.7, 3.6, 3.6], "RPBE": [-2.99, 0.0, 3.7, 3.6, 3.6]}, {"step": "Ir(CH2CHCH2)(CO)3* → Ir(CH2CHCH)(CO)3* + H*", "rev-vdW-DF2": [-0.47, 0.5, 9.5, 10.1, 10.5], "r²SCAN+rVV10": [-0.56, 0.44, 10.2, 10.7, 11.0], "optB88-vdW": [-0.38, 0.66, 7.9, 8.8, 9.4], "RPBE": [-0.38, 0.63, 8.1, 9.0, 9.6], "bonds_at_the_saddle": "C–H 1.45 Å", "log10_prefactor": 14.5}, {"step": "Ir(CH2CHCH)(CO)3* → Ir(CO)3* + CH2CHCH*", "rev-vdW-DF2": [-0.39, 0.14, 11.3, 11.6, 11.7], "r²SCAN+rVV10": [-0.52, 0.13, 11.4, 11.6, 11.8], "optB88-vdW": [-0.35, 0.13, 11.3, 11.6, 11.8], "RPBE": [-0.43, 0.12, 11.5, 11.8, 11.9], "bonds_at_the_saddle": "Ir–C 2.59 Å", "log10_prefactor": 12.8}, {"step": "Ir(CO)3* → Ir(CO)2* + CO*", "rev-vdW-DF2": [-0.24, 0.15, 11.9, 12.1, 12.4], "r²SCAN+rVV10": [-0.27, 0.14, 11.9, 12.2, 12.4], "optB88-vdW": [-0.3, 0.1, 12.4, 12.6, 12.7], "RPBE": [-0.46, 0.02, 13.0, 13.1, 13.1], "bonds_at_the_saddle": "Ir–C 2.49 Å", "log10_prefactor": 13.5}, {"step": "Ir(CO)2* → Ir(CO)* + CO*", "note": "Its top is the highest of several saddles.", "rev-vdW-DF2": [-0.19, 0.08, 11.7, 11.9, 11.9], "r²SCAN+rVV10": [-0.24, 0.09, 11.7, 11.8, 11.9], "optB88-vdW": [-0.21, 0.1, 11.6, 11.7, 11.8], "RPBE": [-0.19, 0.19, 10.6, 11.0, 11.2], "bonds_at_the_saddle": "Ir–C 2.16 Å", "log10_prefactor": 12.6}, {"step": "CH2CHCH* → CHCHCH* + H*", "rev-vdW-DF2": [-0.57, 0.08, 12.8, 12.9, 12.9], "r²SCAN+rVV10": [-0.63, 0.07, 13.0, 13.0, 13.0], "optB88-vdW": [-0.56, 0.1, 12.6, 12.7, 12.7], "RPBE": [-0.53, 0.1, 12.6, 12.7, 12.8], "bonds_at_the_saddle": "C–H 1.47 Å", "log10_prefactor": 13.6}, {"step": "CHCHCH* → C2H2* + CH*", "rev-vdW-DF2": [-0.63, 0.96, 3.3, 5.0, 6.2], "r²SCAN+rVV10": [-0.71, 0.93, 3.6, 5.2, 6.4], "optB88-vdW": [-0.52, 1.0, 2.8, 4.6, 5.9], "RPBE": [-0.61, 0.99, 3.0, 4.8, 6.0], "bonds_at_the_saddle": "C–C 2.02 Å", "log10_prefactor": 13.4}, {"step": "Ir(CO)* → Ir* + CO*", "rev-vdW-DF2": [-0.05, 0.49, 7.5, 8.4, 9.0], "r²SCAN+rVV10": [-0.08, 0.48, 7.6, 8.4, 9.0], "optB88-vdW": [-0.08, 0.49, 7.5, 8.3, 9.0], "RPBE": [0.03, 0.63, 6.0, 7.1, 7.9], "bonds_at_the_saddle": "Ir–C 2.40 Å", "log10_prefactor": 12.6}, {"step": "CO* → CO(g)", "times": "3", "rev-vdW-DF2": [2.24, 2.24, -7.5, -3.5, -0.7], "r²SCAN+rVV10": [2.48, 2.48, -10.0, -5.6, -2.5], "optB88-vdW": [2.2, 2.2, -7.1, -3.2, -0.4], "RPBE": [1.87, 1.87, -3.6, -0.3, 2.0], "log10_prefactor": 16.2}, {"step": "2 CH* → C2H2*", "times": "1/2", "rev-vdW-DF2": [0.46, 1.75, -5.5, -2.3, 0.0], "r²SCAN+rVV10": [0.61, 1.89, -7.0, -3.5, -1.0], "optB88-vdW": [0.34, 1.61, -4.1, -1.1, 1.0], "RPBE": [0.44, 1.73, -5.3, -2.1, 0.2], "bonds_at_the_saddle": "C–C 2.02 Å", "log10_prefactor": 13.1}, {"step": "C2H2* → CHC* + H*", "times": "3/2", "rev-vdW-DF2": [0.21, 0.94, 4.5, 6.1, 7.2], "r²SCAN+rVV10": [0.11, 0.92, 4.7, 6.2, 7.3], "optB88-vdW": [0.27, 1.0, 3.9, 5.6, 6.8], "RPBE": [0.26, 0.98, 4.1, 5.7, 6.9], "bonds_at_the_saddle": "C–H 1.47 Å", "log10_prefactor": 14.3}, {"step": "2 H* → H2*, with no saddle by assumption", "times": "7/4", "note": "Many starts of H2* fell apart as they relaxed on the learned potential PET-MAD, so the simulation lets it split and rejoin with no saddle, beside any path that has one. DFT didn't test that.", "reaction_energy_eV": {"rev-vdW-DF2": 1.24, "r²SCAN+rVV10": 1.51, "optB88-vdW": 1.13, "RPBE": 1.04}}, {"step": "H2* → H2(g)", "times": "7/4", "rev-vdW-DF2": [0.05, 0.05, 11.7, 11.6, 11.6], "r²SCAN+rVV10": [0.07, 0.07, 11.5, 11.5, 11.4], "optB88-vdW": [0.06, 0.06, 11.5, 11.5, 11.5], "RPBE": [-0.03, 0.0, 12.6, 12.3, 12.2], "log10_prefactor": 12.1}, {"step": "Ir* → Ir(s)", "reaction_energy_eV": {"rev-vdW-DF2": -0.85, "r²SCAN+rVV10": -0.91, "optB88-vdW": -0.74, "RPBE": -0.7}}]}, {"dose": "H2", "sum": "21/4 H2(g) + 3/2 CHC* → 3 CH4(g)", "steps": [{"step": "H2(g) → H2*", "times": "21/4", "rev-vdW-DF2": [-0.05, 0.0, 5.8, 5.7, 5.7], "r²SCAN+rVV10": [-0.07, 0.0, 5.8, 5.7, 5.7], "optB88-vdW": [-0.06, 0.0, 5.8, 5.7, 5.7], "RPBE": [0.03, 0.03, 5.8, 5.7, 5.7]}, {"step": "H2* → 2 H*, with no saddle by assumption", "times": "21/4", "note": "Many starts of H2* fell apart as they relaxed on the learned potential PET-MAD, so the simulation lets it split and rejoin with no saddle, beside any path that has one. DFT didn't test that.", "reaction_energy_eV": {"rev-vdW-DF2": -1.24, "r²SCAN+rVV10": -1.51, "optB88-vdW": -1.13, "RPBE": -1.04}}, {"step": "CHC* + H* → C2H2*", "times": "3/2", "rev-vdW-DF2": [-0.21, 0.73, 5.1, 6.5, 7.4], "r²SCAN+rVV10": [-0.11, 0.81, 4.2, 5.8, 6.8], "optB88-vdW": [-0.27, 0.73, 5.1, 6.5, 7.4], "RPBE": [-0.26, 0.72, 5.2, 6.6, 7.5], "bonds_at_the_saddle": "C–H 1.47 Å", "log10_prefactor": 12.9}, {"step": "C2H2* → 2 CH*", "times": "3/2", "rev-vdW-DF2": [-0.46, 1.28, 0.3, 2.6, 4.2], "r²SCAN+rVV10": [-0.61, 1.28, 0.4, 2.7, 4.3], "optB88-vdW": [-0.34, 1.27, 0.4, 2.7, 4.3], "RPBE": [-0.44, 1.28, 0.3, 2.6, 4.2], "bonds_at_the_saddle": "C–C 2.02 Å", "log10_prefactor": 13.9}, {"step": "CH* + H* → CH2*", "times": "3", "rev-vdW-DF2": [0.81, 1.09, 1.9, 3.9, 5.3], "r²SCAN+rVV10": [0.95, 1.15, 1.2, 3.3, 4.8], "optB88-vdW": [0.68, 1.08, 1.9, 3.9, 5.3], "RPBE": [0.71, 1.07, 2.0, 4.0, 5.4], "bonds_at_the_saddle": "C–H 1.45 Å", "log10_prefactor": 13.4}, {"step": "CH2* + H* → CH3*", "times": "3", "rev-vdW-DF2": [0.41, 0.53, 7.2, 8.3, 9.0], "r²SCAN+rVV10": [0.46, 0.58, 6.7, 7.9, 8.7], "optB88-vdW": [0.39, 0.54, 7.2, 8.2, 9.0], "RPBE": [0.36, 0.51, 7.5, 8.5, 9.2], "bonds_at_the_saddle": "C–H 1.55 Å", "log10_prefactor": 12.9}, {"step": "CH3* + H* → CH4*", "times": "3", "rev-vdW-DF2": [0.41, 0.77, 5.6, 7.1, 8.2], "r²SCAN+rVV10": [0.62, 0.89, 4.2, 6.0, 7.3], "optB88-vdW": [0.26, 0.72, 6.0, 7.5, 8.5], "RPBE": [-0.02, 0.63, 7.0, 8.3, 9.3], "bonds_at_the_saddle": "C–H 1.43 Å", "log10_prefactor": 13.8}, {"step": "CH4* → CH4(g)", "times": "3", "rev-vdW-DF2": [0.14, 0.14, 11.2, 11.3, 11.3], "r²SCAN+rVV10": [0.2, 0.2, 10.6, 10.8, 10.9], "optB88-vdW": [0.18, 0.18, 10.8, 11.0, 11.1], "RPBE": [-0.11, 0.0, 13.0, 13.1, 13.1], "log10_prefactor": 12.6}]}]}, "competing_reactions": {"fastest_steps_of_each_reactant_and_ligand": {"Ir(CH2CHCH2)(CO)3*": [{"step": "Ir(CH2CHCH2)(CO)3* → Ir(CH2CHCH2)(CO)* + 2 CO*, with no saddle by assumption", "note": "Many starts of Ir(CH2CHCH2)(CO)3* fell apart as they relaxed on the learned potential PET-MAD, so the simulation lets it split and rejoin with no saddle, beside any path that has one. DFT didn't test that.", "reaction_energy_eV": {"rev-vdW-DF2": -0.91, "r²SCAN+rVV10": -1.05, "optB88-vdW": -0.92, "RPBE": -1.1}}, {"step": "Ir(CH2CHCH2)(CO)3* → Ir(CH2CHCH2)(CO)2* + CO*", "rev-vdW-DF2": [-0.4, 0.08, 12.3, 12.4, 12.5], "r²SCAN+rVV10": [-0.45, 0.06, 12.5, 12.6, 12.7], "optB88-vdW": [-0.43, 0.07, 12.4, 12.5, 12.6], "RPBE": [-0.59, 0.04, 12.7, 12.7, 12.8], "bonds_at_the_saddle": "Ir–C 2.50 Å", "log10_prefactor": 13.1}, {"step": "Ir(CH2CHCH2)(CO)3* → Ir(CH2CHCH)(CO)3* + H*", "values": "as above"}, {"step": "Ir(CH2CHCH2)(CO)3* → Ir(CH2CHCH2)(CO)3(g)", "rev-vdW-DF2": [5.11, 5.11, -34.2, -24.8, -18.2], "r²SCAN+rVV10": [5.78, 5.78, -41.3, -30.7, -23.2], "optB88-vdW": [5.0, 5.0, -33.0, -23.8, -17.4], "RPBE": [2.99, 2.99, -11.7, -6.2, -2.4], "log10_prefactor": 20.1}], "H2*": [{"step": "H2* → 2 H*, with no saddle by assumption", "values": "as above"}, {"step": "H2* → H2(g)", "values": "as above"}], "CH2CHCH2*": [{"step": "CH2CHCH2* → CH2CHCH* + H*", "rev-vdW-DF2": [-0.36, 0.31, 10.9, 11.3, 11.6], "r²SCAN+rVV10": [-0.56, 0.23, 11.8, 12.0, 12.2], "optB88-vdW": [-0.23, 0.39, 10.0, 10.6, 11.0], "RPBE": [-0.2, 0.38, 10.1, 10.7, 11.0], "bonds_at_the_saddle": "C–H 1.51 Å", "log10_prefactor": 14.0}], "CO*": [{"step": "CO* → CO(g)", "values": "as above"}, {"step": "CO* → C* + O*", "rev-vdW-DF2": [0.7, 2.12, -10.3, -6.5, -3.8], "r²SCAN+rVV10": [0.64, 2.19, -11.0, -7.1, -4.3], "optB88-vdW": [0.81, 2.15, -10.7, -6.8, -4.0], "RPBE": [1.04, 2.48, -14.2, -9.7, -6.5], "bonds_at_the_saddle": "C–O 2.00 Å", "log10_prefactor": 12.1}]}, "the_precursor_alone": {"about": "One dose and purge of the precursor on the clean face at 400 °C, in rev-vdW-DF2's simulation.", "gases_given_off_less_taken_up_per_nm2": {"CO(g)": 230, "C2H2(g)": 110, "H2(g)": 80, "Ir(CH2CHCH2)(CO)3(g)": -76}, "left_on_each_nm2": {"C*": 3.4, "CHC*": 1.9, "C2*": 1.5}, "doubt": "For its gases to leave at 400 °C, the model's crowding has to weaken their binding: C2H2's by at least 1.2 eV. On a real face they may stay, or react in another way.", "one_of_its_routes": "Ir(CH2CHCH2)(CO)3(g) → Ir(s) + 3/2 C2H2(g) + 3 CO(g) + H2(g)", "steps": [{"step": "Ir(CH2CHCH2)(CO)3(g) → Ir(CH2CHCH2)(CO)3*", "values": "as above"}, {"step": "Ir(CH2CHCH2)(CO)3* → Ir(CH2CHCH)(CO)3* + H*", "values": "as above"}, {"step": "Ir(CH2CHCH)(CO)3* → Ir(CO)3* + CH2CHCH*", "values": "as above"}, {"step": "Ir(CO)3* → Ir(CO)2* + CO*", "values": "as above"}, {"step": "Ir(CO)2* → Ir(CO)* + CO*", "values": "as above"}, {"step": "CH2CHCH* → CHCHCH* + H*", "values": "as above"}, {"step": "CHCHCH* → C2H2* + CH*", "values": "as above"}, {"step": "Ir(CO)* → Ir* + CO*", "values": "as above"}, {"step": "CO* → CO(g)", "times": "3", "values": "as above"}, {"step": "CH* → C* + H*", "times": "1/2", "rev-vdW-DF2": [0.09, 1.03, 3.5, 5.2, 6.5], "r²SCAN+rVV10": [0.01, 1.06, 3.3, 5.0, 6.3], "optB88-vdW": [0.13, 1.09, 2.9, 4.8, 6.1], "RPBE": [0.14, 1.08, 3.0, 4.8, 6.1], "bonds_at_the_saddle": "C–H 1.46 Å", "log10_prefactor": 14.3}, {"step": "CH* + C* → CHC*", "times": "1/2", "rev-vdW-DF2": [0.58, 1.93, -7.6, -4.0, -1.4], "r²SCAN+rVV10": [0.71, 2.06, -8.9, -5.1, -2.4], "optB88-vdW": [0.47, 1.88, -7.0, -3.5, -1.0], "RPBE": [0.56, 1.91, -7.3, -3.8, -1.3], "bonds_at_the_saddle": "C–C 1.95 Å", "log10_prefactor": 13.0}, {"step": "CHC* + H* → C2H2*", "times": "1/2", "values": "as above"}, {"step": "C2H2* → C2H2(g)", "times": "3/2", "rev-vdW-DF2": [3.71, 3.71, -21.8, -15.0, -10.3], "r²SCAN+rVV10": [4.03, 4.03, -25.2, -17.8, -12.7], "optB88-vdW": [3.55, 3.55, -20.1, -13.6, -9.0], "RPBE": [2.96, 2.96, -13.8, -8.4, -4.6], "log10_prefactor": 17.6}, {"step": "2 H* → H2*, with no saddle by assumption", "values": "as above"}, {"step": "H2* → H2(g)", "values": "as above"}, {"step": "Ir* → Ir(s)", "values": "as above"}]}, "by_thermodynamics": {"about": "Each reactant's most favourable overall reaction by itself or with the film, whatever its rate, among the calculated solids and this network's gases, by rev-vdW-DF2's free energy at 300 °C.", "Ir(CH2CHCH2)(CO)3": {"reaction": "Ir(CH2CHCH2)(CO)3(g) → Ir(s) + 13/4 C(s) + 3/2 CO2(g) + 5/4 CH4(g)", "electronic energy, and free energy at 200, 300 and 400 °C with each gas at 1 bar, in eV": {"rev-vdW-DF2": [-3.53, -4.22, -4.36, -4.49], "r²SCAN+rVV10": [-3.64, -4.33, -4.47, -4.6], "optB88-vdW": [-3.45, -4.14, -4.28, -4.41], "RPBE": [-2.73, -3.43, -3.56, -3.69]}, "agreement": "The functionals agree on the sign at 300 °C, where they differ by up to 0.91 eV, or 22% of its mean size."}, "H2": "none"}, "decomposition_in_the_gas": {"method": "Single points in Gaussian bases in our DFT code, on PBE0-D3(BJ) structures, for the single steps that a search with the learned potential OrbMol-v2 found likeliest. Saddles have transition-state theory's rates, and bonds that break without one a ceiling, from rejoining at every collision. The rates are for 10 Pa of the vapour in 100 Pa of N2, and are forward ones alone, so less is lost where the products rejoin. Surfaces, chains and routes of several steps aren't counted, and can be far faster. Against 5 measured rates of silanes' and aluminium alkyls' eliminations at high pressure, the rates were off by a mean factor of 18.1 in ωB97M-V, 19.8 in PBE0-D3(BJ) and 86.0 in r²SCAN-D4. As free-energy barriers, in ωB97M-V, 8 differences between them of over 0.2 eV (0.68 on average) were 29% off, and 100% had the right sign. So ωB97M-V missed our pass mark (tenfold, with differences under 50% off and 85% right in sign). No transition metal's rate was checked, nor the slowing at low pressure. These rates aren't in the simulation.", "Ir(CH2CHCH2)(CO)3": {"fastest_at_400_°C": "Ir(CH2CHCH2)(CO)3 → Ir(CH2CHCH2)(CO)2 + CO", "log10 of a ceiling on the calculated channels' forward rate per second at 200, 300 and 400 °C": {"ωB97M-V": [6.3, 6.6, 6.7], "PBE0-D3(BJ)": [5.6, 6.2, 6.6], "r²SCAN-D4": [5.3, 6.1, 6.5], "ωB97M(2)": [5.9, 6.4, 6.7], "CCSD(T)": [6.3, 6.7, 6.7]}}, "H2": {"fastest_at_400_°C": "H2 → 2 H", "log10 of a ceiling on the calculated channels' forward rate per second at 200, 300 and 400 °C": {"ωB97M-V": [-39.8, -31.6, -25.8], "PBE0-D3(BJ)": [-38.0, -30.1, -24.5], "r²SCAN-D4": [-39.4, -31.3, -25.6], "ωB97M(2)": [-39.8, -31.6, -25.8], "CCSD(T)": [-40.2, -31.9, -26.1]}}}}, "simulated_growth": {"about": "Simulated every 25 °C. Growth is the metal's atoms a nm² in the last cycle, and counts from 0.15. It's unlimited, as in chemical vapour deposition, if it's over 30 or if a dose of the precursor by itself still deposits over a quarter as much after 200 to 1,900 s of it, on the shared steps, which lack any traps or routes that this cycle's add. That deposit may then still be changing, by tenfold or more. What one reactant deposits otherwise is named at about that share, and etching is a net loss of the metal. Such rates assume an endless supply of gas. Self-limited growth needn't be saturated, since the cycle may clear the residues that stop a reactant by itself. A window is where growth is self-limited, the metal's share of the deposit is within 9 at.% of the film's, the precursor doesn't go on depositing with its residues, and no foreign solid is named. One is named only if it's favoured at the end of every dose (in unlimited growth, of the precursor's), among the elements and the incomplete set of compounds, nearly all binary, that were calculated. The face also has to hold over one atom a nm² of each of its foreign elements, even if only in whole ligands, so a solid may be favoured within a window too. Of several, the one that gains most for each of its atoms is named, though another may be more stable. All four functionals put every checked deposition from a halide, a carbonyl or RuO4 too far uphill, by about half of its enthalpy's mean size, so a lack of growth, or etching, may be false even where they agree.", "doubt": "As the precursor lands, a ligand already lets go of much of its hold on the metal, so its binding includes that, and its first barriers aren't those of the whole molecule. Whether a search finds such a form is partly chance, and can make similar precursors' binding differ by over 2 eV. The precursor's carbon has no sink in the model's main runs, so any that stays shuts the face, and limits the growth by assumption. A lack of deposition by the precursor alone, or a window's upper end, is therefore no sign that it's stable. In the other limit, if its carbon can also become graphite with no barrier, which may be too easy, the precursor alone first goes on depositing at 175 °C in rev-vdW-DF2. Only bare C atoms and chains become graphite, so any other fragments can jam the face, and delay that by over 100 K. Whether rev-vdW-DF2 has a window rests on which adsorbates are assumed to crowd each other.", "rev-vdW-DF2": {"°C": [100, 150, 200, 250, 300, 350, 400], "Ir in a cycle": [0.99, 0.96, 1.2, 2.0, 4.2, 18, 74], "Ir from the precursor alone, with no sink for its carbon": [0, 0, 0.014, 0.17, 2.3, 17, 73], "Ir from the precursor alone, if its residues can form solids, and its carbon graphite, with no barrier": [0, 0.14, 5.9, 38, 440, 3800, 25000], "C left in broken ligands by its first dose": [15, 15, 13, 12, 12, 12, 10]}, "r²SCAN+rVV10": {"outcomes": {"50 °C": "no growth of Ir", "75 to 300 °C": "self-limited growth", "325 to 650 °C": "unlimited growth, with solid C favoured"}, "°C": [100, 150, 200, 250, 300, 350, 400], "Ir in a cycle": [1.3, 0.75, 0.71, 2.6, 4.2, 10, 47], "Ir from the precursor alone, with no sink for its carbon": [0, 0, 0.008, 0.048, 0.66, 6.9, 44], "Ir from the precursor alone, if its residues can form solids, and its carbon graphite, with no barrier": [0, 0.038, 4.1, 18, 200, 1800, 11000], "C left in broken ligands by its first dose": [9.3, 15, 14, 13, 13, 12, 12], "at_50_°C_where_the_cycles_give_no_growth": {"left_on_each_nm2": {"H*": 14, "CO*": 13}, "most_limiting_step": "CO* → CO(g), in the dose and purge of Ir(CH2CHCH2)(CO)3. Its barrier on the bare face is 2.48 eV. Made ten times faster both ways, it raises the growth a few cycles later from 0.023 to 0.13, the most of 6 tried that pile up no residue. Over the last 20 of 200 more cycles the mean growth is 0.14 with that haste, and 0.023 without."}}, "optB88-vdW": {"outcomes": {"50 to 200 °C": "self-limited growth, with solid C favoured", "225 to 650 °C": "unlimited growth, with solid C favoured"}, "°C": [100, 150, 200, 250, 300, 350, 400], "Ir in a cycle": [0.78, 1.1, 1.9, 5.1, 23, 64, 180], "Ir from the precursor alone, with no sink for its carbon": [0, 0, 0.23, 3.1, 20, 63, 180], "Ir from the precursor alone, if its residues can form solids, and its carbon graphite, with no barrier": [0, 0.051, 5.2, 20, 230, 2200, 14000], "C left in broken ligands by its first dose": [15, 15, 14, 12, 12, 11, 9.3]}, "RPBE": {"outcomes": {"50 °C": "self-limited growth", "75 to 175 °C": "self-limited growth, with solid C favoured", "200 °C": "no growth of Ir", "225 °C": "self-limited growth", "250 to 450 °C": "self-limited growth, with solid C favoured", "475 to 575 °C": "no growth of Ir, with solid C favoured", "600 to 625 °C": "no growth of Ir", "650 °C": "self-limited growth"}, "°C": [100, 150, 200, 250, 300, 350, 400], "Ir in a cycle": [0.41, 0.6, 0.12, 0.22, 0.31, 0.26, 0.21], "Ir from the precursor alone, with no sink for its carbon": [0, 0, 0.0063, 0.0071, 0, 0, 0], "Ir from the precursor alone, if its residues can form solids, and its carbon graphite, with no barrier": [0.029, 0.2, 6.5, 57, 630, 5000, 28000], "C left in broken ligands by its first dose": [11, 11, 9.8, 9.8, 8.2, 6.9, 7.0]}, "rev-vdW-DF2, if every adsorbate crowds every other": {"50 to 250 °C": "self-limited growth, with solid C favoured", "275 to 650 °C": "unlimited growth, with solid C favoured"}}, "one_simulated_cycle": {"about": "Cycle 10 of rev-vdW-DF2's simulation at 225 °C, on each nm². Only the largest amounts are given.", "doses": [{"dose": "Ir(CH2CHCH2)(CO)3", "gases_given_off_less_taken_up": {"CO(g)": 5.0, "H2(g)": 2.6, "Ir(CH2CHCH2)(CO)3(g)": -1.7, "C2H2(g)": 0.15}, "left_after_its_purge": {"C*": 5.1, "CHC*": 3.3, "C2H2*": 0.054}}, {"dose": "H2", "gases_given_off_less_taken_up": {"H2(g)": -7.8, "CH4(g)": 4.5, "C2H4(g)": 0.093}, "left_after_its_purge": {"C*": 6.1, "CHC*": 0.44}}]}, "simulated_window_up_to_400_°C": {"rev-vdW-DF2": "50 and 225 to 250 °C", "r²SCAN+rVV10": "75 to 300 °C", "optB88-vdW": "none", "RPBE": "50 and 225 °C", "agreement": "The functionals disagree on whether there is one.", "rev-vdW-DF2, if every adsorbate crowds every other": "none", "rev-vdW-DF2, if the steps whose tops weren't found have no barrier": "50 and 225 to 250 °C", "what the precursor's own deposition leaves of each window if its carbon can also become graphite with no barrier": {"rev-vdW-DF2": "50 °C", "r²SCAN+rVV10": "75 to 150 °C", "RPBE": "50 °C"}, "caveat": "Within rev-vdW-DF2's window, a long dose of the precursor by itself favours solid C. It might go on decomposing on that solid, which the model can't show, so a real window may end far lower.", "solids_within_a_cycle": "At 225 °C rev-vdW-DF2 favours solid C after Ir(CH2CHCH2)(CO)3, by 1.42 eV an atom. The model keeps such atoms on top, for another dose to remove, so a real film may be less pure, or that solid.", "self-limited growth, without the window's other conditions": {"rev-vdW-DF2": "50 to 250 °C", "r²SCAN+rVV10": "75 to 300 °C", "optB88-vdW": "50 to 200 °C", "RPBE": "50 to 175 and 225 to 400 °C"}}}